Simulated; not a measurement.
{"formula": "Ti4RuS8", "space_group": "C2/m", "property": "electric field gradients and quadrupole couplings", "method": {"name": "r²SCAN", "program": "dft", "known_error": "In our tests on 74 crystals, 83 quadrupole couplings of various elements lay typically 10% from the measured ones, and within 25% four times in five, though small ones can be far off."}, "notes": ["The gradients are for atoms at rest. Vzz is the tensor's principal value of largest size. A coupling is the size of eQVzz/h, for the isotope's tabulated quadrupole moment Q (Stone, IAEA, INDC(NDS)-0833, 2021). A site's number counts its element's sites in the structure's order."], "caution": "Some of these results are doubtful; see the notes after them.", "values": {"sites": {"Ti1": {"Vzz_1e21_V_per_m2": -2.27, "asymmetry": 0.56, "Vzz_axis": "at 44° to its shortest bond (to S)", "isotope": "49Ti", "quadrupole_coupling_size_MHz": 13.6, "highest_NQR_line_MHz": 2.82}, "Ti2": {"Vzz_1e21_V_per_m2": -3.27, "asymmetry": 0.09, "Vzz_axis": "at 33° to its shortest bond (to S)", "isotope": "49Ti", "quadrupole_coupling_size_MHz": 19.5, "highest_NQR_line_MHz": 4.18}, "Ru": {"Vzz_1e21_V_per_m2": 3.29, "asymmetry": 0.46, "isotope": "101Ru", "quadrupole_coupling_size_MHz": 36.6, "highest_NQR_line_MHz": 10.6}, "S1": {"Vzz_1e21_V_per_m2": 5.16, "asymmetry": 0.29, "isotope": "33S", "quadrupole_coupling_size_MHz": 8.66, "highest_NQR_line_MHz": 4.39}, "S2": {"Vzz_1e21_V_per_m2": -1.3, "asymmetry": 0.35, "isotope": "33S", "quadrupole_coupling_size_MHz": 2.18, "highest_NQR_line_MHz": 1.11}, "S3": {"Vzz_1e21_V_per_m2": 4.38, "asymmetry": 0.4, "isotope": "33S", "quadrupole_coupling_size_MHz": 7.35, "highest_NQR_line_MHz": 3.77}}}, "structure": {"cell": {"a": 11.332, "b": 6.842, "c": 8.113, "beta": 133.47}, "sites": [["Ti", "4g", 0, 0.263, 0], ["Ti", "4i", 0.262, 0, 0.5078], ["Ru", "2c", 0, 0, 0.5], ["S", "4i", 0.0316, 0, 0.825], ["S", "4i", 0.4532, 0, 0.1663], ["S", "8j", 0.2054, 0.244, 0.6678]], "relaxed_in": "r²SCAN", "starting_structure": "a guess, made by putting other elements into another crystal's structure, and relaxing or resizing it with learned potentials"}, "ground_state": {"method": "r²SCAN", "program": "dft", "energy_above_hull_meV_per_atom": 0, "magnetic_order": "none"}, "notes_on_the_results": {"notes": ["At Ru, S1, S2 and S3, a coarser mesh of k-points may change the gradient by up to a quarter, or by 0.04 × 10²¹ V/m² where it is small."]}, "run_times": {"this_property": ["r²SCAN single point with electric field gradients, 2 runs (13 atoms): 12 s (360 k-points) and 19 s (864 k-points) on 16 vCPUs (AMD EPYC)."]}}